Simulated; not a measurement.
{"formula": "BaCaAu2", "space_group": "P4/mmm", "property": "Bader charges", "method": {"name": "r²SCAN, with Bader's analysis of the density", "program": "our DFT code", "known_error": "In our tests on over 100 crystals, our DFT code's and VASP's mean charges of an element differed by 0.01 e in the median, and by about 0.3 e at most, in perchlorates, where our DFT code's match a calculation with all the electrons."}, "notes": ["A Bader charge is not an oxidation state: in a salt it's usually smaller, and in an alloy it also counts how the atoms share the space.", "Our own script averages the atoms' charges, and gives any maximum of the density on a bond between two like atoms of a non-metal or metalloid to those atoms.", "Electrons between the atoms, as in an electride, count as an atom's unless the density has a maximum there.", "The values leave out spin–orbit coupling."], "values": {"mean_charges_e": {"Ba": 1.19, "Ca": 1.4, "Au": -1.3}, "mean_basin_volumes_Å3": {"Ba": 27.2, "Ca": 13.9, "Au": 34.2}}, "structure": {"cell": {"a": 3.824, "c": 7.498}, "sites": [["Ba", "1a", 0, 0, 0], ["Ca", "1b", 0, 0, 0.5], ["Au", "2h", 0.5, 0.5, 0.2934]], "relaxed_in": "r²SCAN", "starting_structure": "a calculated one from the Alexandria database"}, "ground_state": {"method": "r²SCAN", "program": "our DFT code", "energy_above_hull_meV_per_atom": 45, "magnetic_order": "none"}, "run_times": {"this_property": ["Our DFT code, r²SCAN single point with Bader charges (4 atoms, 1,960 k-points): 23 s on 4 vCPUs (Intel Xeon)."]}}